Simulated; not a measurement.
{"material": "amorphous MgZnO₂ on Si", "family": "amorphous insulators on silicon, germanium and other cubic channels", "design": {"channel": "Si", "host": "Zn", "guest": "Mg", "share": 0.5, "nitrogen": 0}, "what": "one periodic stack of amorphous MgZnO₂ and Si(001), with two interfaces", "formula": "Mg38Zn38O92Si88", "method": "A stack is periodic, with two abrupt interfaces on Si(001), and has no native oxide, interlayer, hydrogen or fixed charge. The insulator has just enough extra anions to take the electrons of the faces' cut bonds. The insulator was melted and quenched between the faces by the learned potential PET-MAD, with every mass set to 25 u, under restraints that keep the channel whole, its back bonds free of anions, the anions apart and the film unpolarised. Then r²SCAN relaxed it for up to about eight steps at one k-point, with the channel's inner planes held, and lined up the two sides by the potentials at their atoms. The insulator's edges are medians over 6 cells of the glass alone, which PET-MAD quenched and r²SCAN relaxed. They are from PBE0 with 1/ε∞ of exact exchange, in one snapshot of PET-MAD's zero-point and 300 K vibrations. The channel's edges are HSE06's at r²SCAN's lattice, with the valence edge raised as spin–orbit coupling raises r²SCAN's. The code is our DFT code, but for the channel's lattice and spin–orbit shift and the glass's ε∞, which are VASP's.", "check_against_measurements": {"summary": "This method failed its check, against internal photoemission from one group on 12 channels and photoemission from seven groups on silicon. Between channels, a change in the insulator's conduction edge over the channel's valence edge was 0.68 eV off (root mean square), where 0.5 was allowed and predicting no change gives 0.70. A change of insulator was 0.69 eV off for electrons, against 0.64, and 0.87 for holes, against 0.92. Without silica, both were about twice as far off as predicting no change. Against internal photoemission, the conduction edges of insulators other than silica lay 0.5 eV too low on silicon, on average, and 0.5 eV too high on germanium. Barriers for holes were 0.7 eV too high on average, and Al₂O₃'s and HfO₂'s on silicon 0.9 to 2.3 eV too high. Nine of the alloy channels weren't compared, SiGe among them. The channel's gap, which the barrier for electrons subtracts, is unchecked, as are the density, the permittivity and the bonds.", "properties": {}}, "caveats": ["The potential feels no long-range field, and it sets where the ions near the interface end up, and so the interface's dipole. Melting eight pairs again in r²SCAN moved their mean barriers by up to 0.7 eV, and the standard errors leave that out.", "A stack has a gap if r²SCAN gives it over 0.3 eV at its one k-point. The others are averaged in, and the mean is unsound if they are the majority.", "By our own rule, a cell is partly crystallised if its cations' strongest Bragg peak is over half a perfect crystal's. Glassy ones have 0.15 to 0.4 of it, and some lie between.", "The hybrid's gaps of these glasses can miss those of real films by about 2 eV either way. Silica's is 9.9 eV against a measured 8.9 (Afanas'ev and Stesmans, 2000)."], "against_photoemission": "This very pair wasn't compared. In the check's MgO on Si, the insulator's conduction edge over the channel's valence edge is 0.80 eV below one group's measured value, and the barrier for holes is 0.31 eV above what follows from that group's gap of the insulator. This design may miss by another amount.", "this_stack": {"electron_barrier_ev": -0.268, "hole_barrier_ev": 3.18, "r2scan_gap_at_one_k_point_ev": 0.585}, "mean_of_all_stacks": {"electron_barrier_ev": -0.183, "hole_barrier_ev": 3.095, "percent_with_a_gap": 50.0}, "partly_crystallised": false, "strongest_bragg_peak_of_the_cations": 0.228, "mean_atom_of_the_channel_faces": {"bonds_to_insulator_anions": 2.0, "bonds_to_insulator_cations": 0.0, "bonds_along_the_face": 0.0, "share_with_under_four_bonds": 0.0}, "largest_force_left_ev_angstrom": 0.069, "quench_ps": 15.0, "structure_from_learned_potential": {"lattice_angstrom": [[10.88, 0.0, 0.0], [0.0, 10.88, 0.0], [0.0, 0.0, 33.275]], "sites_fractional": [["Si", 0.9707, 0.99, 0.4083], ["Si", 0.2621, 0.2788, 0.4102], ["Si", 0.0169, 0.5163, 0.4032], ["Si", 0.2156, 0.7303, 0.412], ["Si", 0.5064, 0.0177, 0.4093], ["Si", 0.729, 0.2131, 0.407], ["Si", 0.4849, 0.4726, 0.4105], ["Si", 0.7772, 0.7699, 0.413], ["Si", 0.1289, 0.3775, 0.3642], ["Si", 0.3667, 0.1283, 0.3697], ["Si", 0.12, 0.8782, 0.3703], ["Si", 0.3732, 0.6258, 0.373], ["Si", 0.6257, 0.3684, 0.369], ["Si", 0.8669, 0.1175, 0.3632], ["Si", 0.6215, 0.8697, 0.3722], ["Si", 0.8716, 0.6291, 0.3676], ["Si", 0.9988, 0.2482, 0.3264], ["Si", 0.2473, 0.9994, 0.3284], ["Si", 0.9997, 0.7522, 0.3271], ["Si", 0.2554, 0.5051, 0.3265], ["Si", 0.497, 0.2482, 0.3275], ["Si", 0.7411, 0.9906, 0.326], ["Si", 0.4985, 0.7469, 0.3297], ["Si", 0.748, 0.4987, 0.3281], ["Si", 0.125, 0.125, 0.2861], ["Si", 0.375, 0.375, 0.2861], ["Si", 0.125, 0.625, 0.2861], ["Si", 0.375, 0.875, 0.2861], ["Si", 0.625, 0.125, 0.2861], ["Si", 0.875, 0.375, 0.2861], ["Si", 0.625, 0.625, 0.2861], ["Si", 0.875, 0.875, 0.2861], ["Si", 0.0, 0.0, 0.2452], ["Si", 0.25, 0.25, 0.2452], ["Si", 0.0, 0.5, 0.2452], ["Si", 0.25, 0.75, 0.2452], ["Si", 0.5, 0.0, 0.2452], ["Si", 0.75, 0.25, 0.2452], ["Si", 0.5, 0.5, 0.2452], ["Si", 0.75, 0.75, 0.2452], ["Si", 0.125, 0.375, 0.2044], ["Si", 0.375, 0.125, 0.2044], ["Si", 0.125, 0.875, 0.2044], ["Si", 0.375, 0.625, 0.2044], ["Si", 0.625, 0.375, 0.2044], ["Si", 0.875, 0.125, 0.2044], ["Si", 0.625, 0.875, 0.2044], ["Si", 0.875, 0.625, 0.2044], ["Si", 0.0, 0.25, 0.1635], ["Si", 0.25, 0.0, 0.1635], ["Si", 0.0, 0.75, 0.1635], ["Si", 0.25, 0.5, 0.1635], ["Si", 0.5, 0.25, 0.1635], ["Si", 0.75, 0.0, 0.1635], ["Si", 0.5, 0.75, 0.1635], ["Si", 0.75, 0.5, 0.1635], ["Si", 0.125, 0.125, 0.1226], ["Si", 0.375, 0.375, 0.1226], ["Si", 0.125, 0.625, 0.1226], ["Si", 0.375, 0.875, 0.1226], ["Si", 0.625, 0.125, 0.1226], ["Si", 0.875, 0.375, 0.1226], ["Si", 0.625, 0.625, 0.1226], ["Si", 0.875, 0.875, 0.1226], ["Si", 0.9993, 0.0032, 0.079], ["Si", 0.2469, 0.252, 0.0806], ["Si", 0.0071, 0.4974, 0.0818], ["Si", 0.2483, 0.7491, 0.0811], ["Si", 0.4999, 0.0028, 0.0822], ["Si", 0.749, 0.2496, 0.0792], ["Si", 0.5028, 0.4988, 0.0801], ["Si", 0.7503, 0.7472, 0.0826], ["Si", 0.126, 0.3765, 0.0367], ["Si", 0.3765, 0.1291, 0.041], ["Si", 0.1281, 0.875, 0.0385], ["Si", 0.3714, 0.6221, 0.0403], ["Si", 0.6271, 0.3759, 0.0362], ["Si", 0.8712, 0.1265, 0.0354], ["Si", 0.62, 0.8696, 0.0431], ["Si", 0.8806, 0.6223, 0.0435], ["Si", 0.9785, 0.2781, 0.9951], ["Si", 0.2759, 0.9845, 0.0003], ["Si", 0.979, 0.7651, 0.001], ["Si", 0.2751, 0.4805, 0.9953], ["Si", 0.4806, 0.2635, 0.9962], ["Si", 0.7589, 0.965, 0.0004], ["Si", 0.476, 0.769, 0.0017], ["Si", 0.777, 0.4924, 0.9991], ["O", 0.7596, 0.886, 0.6172], ["O", 0.6145, 0.5376, 0.7338], ["O", 0.7862, 0.4368, 0.5125], ["O", 0.4154, 0.0126, 0.7814], ["O", 0.1203, 0.2958, 0.6801], ["O", 0.2253, 0.2338, 0.801], ["Mg", 0.4473, 0.7998, 0.6762], ["Zn", 0.1173, 0.428, 0.7157], ["Mg", 0.8761, 0.4577, 0.7493], ["Mg", 0.7331, 0.6532, 0.7048], ["O", 0.9647, 0.4441, 0.4415], ["O", 0.2632, 0.9741, 0.6043], ["O", 0.9311, 0.1267, 0.8061], ["Mg", 0.9974, 0.2632, 0.4458], ["Mg", 0.402, 0.0717, 0.9249], ["O", 0.5936, 0.7033, 0.6718], ["Mg", 0.3758, 0.7882, 0.879], ["O", 0.6655, 0.645, 0.5332], ["Zn", 0.3164, 0.8021, 0.5867], ["Mg", 0.6227, 0.8247, 0.923], ["Mg", 0.1053, 0.5713, 0.5789], ["Zn", 0.4684, 0.3484, 0.486], ["Zn", 0.3413, 0.3172, 0.7691], ["O", 0.3882, 0.7532, 0.7317], ["Zn", 0.4336, 0.5728, 0.7323], ["O", 0.8587, 0.1198, 0.5381], ["O", 0.4859, 0.9316, 0.8947], ["Mg", 0.0032, 0.656, 0.6741], ["O", 0.8222, 0.7939, 0.7203], ["O", 0.7388, 0.7143, 0.8877], ["O", 0.5863, 0.499, 0.8254], ["O", 0.1593, 0.9933, 0.5176], ["Zn", 0.0286, 0.0564, 0.8534], ["Mg", 0.0167, 0.9709, 0.7791], ["O", 0.6165, 0.3414, 0.6683], ["Mg", 0.3978, 0.0539, 0.7232], ["Mg", 0.8347, 0.1504, 0.7541], ["O", 0.3426, 0.7449, 0.8213], ["O", 0.6261, 0.1024, 0.6001], ["Zn", 0.7685, 0.7875, 0.513], ["O", 0.6159, 0.1873, 0.8306], ["O", 0.8737, 0.5346, 0.6937], ["Mg", 0.7015, 0.4827, 0.5644], ["O", 0.6215, 0.789, 0.7948], ["Zn", 0.6546, 0.7326, 0.617], ["O", 0.4584, 0.6364, 0.8851], ["Zn", 0.7971, 0.1625, 0.8456], ["O", 0.7483, 0.9869, 0.8678], ["O", 0.3474, 0.3489, 0.5274], ["O", 0.1141, 0.5201, 0.5203], ["O", 0.2452, 0.0435, 0.9562], ["Zn", 0.5201, 0.2146, 0.5546], ["Mg", 0.1819, 0.3056, 0.6258], ["Mg", 0.6559, 0.6134, 0.7876], ["Zn", 0.6904, 0.5539, 0.4809], ["O", 0.6195, 0.1148, 0.4208], ["Zn", 0.9573, 0.4648, 0.5006], ["O", 0.4532, 0.2378, 0.7317], ["O", 0.2454, 0.4724, 0.8551], ["O", 0.7956, 0.2145, 0.905], ["Mg", 0.1696, 0.7832, 0.8307], ["Mg", 0.2251, 0.6685, 0.5083], ["O", 0.1271, 0.224, 0.5764], ["O", 0.0051, 0.0739, 0.4464], ["O", 0.0327, 0.2478, 0.9512], ["O", 0.0181, 0.8339, 0.6539], ["O", 0.6465, 0.9242, 0.5249], ["O", 0.9717, 0.0629, 0.7264], ["O", 0.2606, 0.5407, 0.9507], ["O", 0.0661, 0.6471, 0.8132], ["O", 0.3861, 0.3787, 0.9847], ["Mg", 0.8538, 0.4848, 0.6358], ["Zn", 0.4325, 0.3127, 0.6754], ["O", 0.0717, 0.825, 0.7427], ["O", 0.3384, 0.4932, 0.7754], ["Mg", 0.8705, 0.6346, 0.9232], ["O", 0.0718, 0.233, 0.8703], ["O", 0.7083, 0.9672, 0.9541], ["O", 0.1183, 0.6169, 0.4184], ["O", 0.357, 0.2464, 0.6269], ["Zn", 0.5794, 0.0399, 0.8621], ["Zn", 0.7004, 0.366, 0.8168], ["O", 0.3674, 0.7794, 0.5238], ["Zn", 0.6278, 0.3521, 0.7259], ["O", 0.9816, 0.522, 0.8942], ["O", 0.876, 0.8801, 0.423], ["Mg", 0.1846, 0.8952, 0.6509], ["Mg", 0.7754, 0.2542, 0.5029], ["O", 0.5744, 0.4366, 0.9157], ["Mg", 0.8296, 0.0402, 0.9179], ["O", 0.5403, 0.4957, 0.4561], ["Mg", 0.9502, 0.8995, 0.7025], ["O", 0.2319, 0.4741, 0.607], ["Zn", 0.9299, 0.5378, 0.837], ["O", 0.1958, 0.757, 0.8898], ["O", 0.7001, 0.5608, 0.6173], ["Mg", 0.162, 0.5727, 0.9004], ["Zn", 0.9446, 0.723, 0.7735], ["Zn", 0.7757, 0.9917, 0.5665], ["O", 0.1839, 0.259, 0.4503], ["O", 0.1632, 0.732, 0.5619], ["O", 0.7472, 0.7122, 0.4573], ["Zn", 0.5283, 0.7457, 0.5359], ["O", 0.2969, 0.7544, 0.6466], ["O", 0.4876, 0.9834, 0.6742], ["Zn", 0.1709, 0.5108, 0.8], ["Mg", 0.2868, 0.0731, 0.8215], ["Zn", 0.2711, 0.5797, 0.6532], ["O", 0.2365, 0.7735, 0.458], ["O", 0.3829, 0.8828, 0.9884], ["O", 0.8707, 0.38, 0.9848], ["Zn", 0.071, 0.8648, 0.5431], ["Zn", 0.6464, 0.2877, 0.9215], ["O", 0.3067, 0.1405, 0.8797], ["O", 0.3824, 0.3652, 0.4249], ["O", 0.8779, 0.8697, 0.8002], ["Zn", 0.2144, 0.7368, 0.7313], ["Mg", 0.4018, 0.5612, 0.8338], ["Zn", 0.1765, 0.339, 0.5145], ["Mg", 0.447, 0.8283, 0.7839], ["O", 0.4469, 0.9792, 0.453], ["Zn", 0.5665, 0.1159, 0.7796], ["O", 0.0454, 0.4077, 0.7679], ["Mg", 0.7355, 0.8849, 0.7618], ["O", 0.9002, 0.841, 0.5494], ["O", 0.7541, 0.5763, 0.961], ["Zn", 0.7633, 0.8247, 0.8418], ["O", 0.5604, 0.3687, 0.5798], ["O", 0.5255, 0.7136, 0.9598], ["O", 0.5165, 0.1909, 0.9544], ["O", 0.6911, 0.0497, 0.7475], ["O", 0.8326, 0.5864, 0.7878], ["Zn", 0.6267, 0.5673, 0.8802], ["Mg", 0.672, 0.2732, 0.6175], ["Mg", 0.3607, 0.0721, 0.6413], ["O", 0.1438, 0.9616, 0.8215], ["Mg", 0.0302, 0.2808, 0.8121], ["O", 0.8694, 0.361, 0.8388], ["Zn", 0.5571, 0.0502, 0.4937], ["O", 0.4184, 0.0731, 0.5401], ["Zn", 0.9153, 0.7829, 0.6073], ["Mg", 0.3795, 0.3902, 0.5847], ["O", 0.971, 0.6092, 0.6161], ["Zn", 0.1094, 0.1374, 0.702], ["Mg", 0.1365, 0.1379, 0.92], ["O", 0.8317, 0.3432, 0.599], ["Zn", 0.6386, 0.9801, 0.6465], ["O", 0.505, 0.8095, 0.5942], ["Zn", 0.2489, 0.2979, 0.8606], ["Zn", 0.5229, 0.9692, 0.5722], ["O", 0.4064, 0.4919, 0.6788], ["Zn", 0.0835, 0.8486, 0.9196], ["O", 0.2471, 0.0344, 0.6886], ["O", 0.5948, 0.2253, 0.5002], ["Zn", 0.3101, 0.9162, 0.4893], ["O", 0.8099, 0.2472, 0.4455], ["O", 0.7638, 0.3171, 0.7596], ["O", 0.0046, 0.2798, 0.5061], ["O", 0.0072, 0.0006, 0.9085], ["Mg", 0.9414, 0.3344, 0.899], ["Mg", 0.2444, 0.0905, 0.5604], ["O", 0.0059, 0.7246, 0.9542], ["Mg", 0.5759, 0.5224, 0.6595], ["Zn", 0.9521, 0.2503, 0.5697], ["Mg", 0.4509, 0.5512, 0.9363], ["Mg", 0.012, 0.0931, 0.5048], ["O", 0.1526, 0.5923, 0.6996], ["O", 0.8781, 0.8747, 0.996]]}, "structure_after_r2scan": {"lattice_angstrom": [[10.88, 0.0, 0.0], [0.0, 10.88, 0.0], [0.0, 0.0, 33.275]], "sites_fractional": [["Si", 0.9728, 0.9916, 0.4082], ["Si", 0.2644, 0.2818, 0.4095], ["Si", 0.0188, 0.5189, 0.4038], ["Si", 0.2169, 0.7308, 0.412], ["Si", 0.5087, 0.0196, 0.4095], ["Si", 0.7303, 0.2143, 0.4075], ["Si", 0.4868, 0.4751, 0.41], ["Si", 0.7805, 0.7733, 0.4127], ["Si", 0.129, 0.3795, 0.3644], ["Si", 0.3681, 0.129, 0.3701], ["Si", 0.1215, 0.879, 0.3707], ["Si", 0.374, 0.6276, 0.3733], ["Si", 0.6276, 0.37, 0.3695], ["Si", 0.8676, 0.1188, 0.3636], ["Si", 0.6227, 0.8711, 0.3727], ["Si", 0.8734, 0.6307, 0.3681], ["Si", 0.9995, 0.2489, 0.3265], ["Si", 0.2485, 0.9999, 0.3284], ["Si", 0.001, 0.7532, 0.3271], ["Si", 0.2563, 0.506, 0.3265], ["Si", 0.4982, 0.2493, 0.3276], ["Si", 0.7421, 0.9915, 0.3261], ["Si", 0.4998, 0.7481, 0.3295], ["Si", 0.7495, 0.5, 0.3281], ["Si", 0.125, 0.125, 0.2861], ["Si", 0.375, 0.375, 0.2861], ["Si", 0.125, 0.625, 0.2861], ["Si", 0.375, 0.875, 0.2861], ["Si", 0.625, 0.125, 0.2861], ["Si", 0.875, 0.375, 0.2861], ["Si", 0.625, 0.625, 0.2861], ["Si", 0.875, 0.875, 0.2861], ["Si", 0.0, 0.0, 0.2452], ["Si", 0.25, 0.25, 0.2452], ["Si", 0.0, 0.5, 0.2452], ["Si", 0.25, 0.75, 0.2452], ["Si", 0.5, 0.0, 0.2452], ["Si", 0.75, 0.25, 0.2452], ["Si", 0.5, 0.5, 0.2452], ["Si", 0.75, 0.75, 0.2452], ["Si", 0.125, 0.375, 0.2044], ["Si", 0.375, 0.125, 0.2044], ["Si", 0.125, 0.875, 0.2044], ["Si", 0.375, 0.625, 0.2044], ["Si", 0.625, 0.375, 0.2044], ["Si", 0.875, 0.125, 0.2044], ["Si", 0.625, 0.875, 0.2044], ["Si", 0.875, 0.625, 0.2044], ["Si", 0.0, 0.25, 0.1635], ["Si", 0.25, 0.0, 0.1635], ["Si", 0.0, 0.75, 0.1635], ["Si", 0.25, 0.5, 0.1635], ["Si", 0.5, 0.25, 0.1635], ["Si", 0.75, 0.0, 0.1635], ["Si", 0.5, 0.75, 0.1635], ["Si", 0.75, 0.5, 0.1635], ["Si", 0.125, 0.125, 0.1226], ["Si", 0.375, 0.375, 0.1226], ["Si", 0.125, 0.625, 0.1226], ["Si", 0.375, 0.875, 0.1226], ["Si", 0.625, 0.125, 0.1226], ["Si", 0.875, 0.375, 0.1226], ["Si", 0.625, 0.625, 0.1226], ["Si", 0.875, 0.875, 0.1226], ["Si", 0.9986, 0.0031, 0.0794], ["Si", 0.2475, 0.2514, 0.0809], ["Si", 0.0068, 0.4974, 0.0823], ["Si", 0.2483, 0.7492, 0.0815], ["Si", 0.5004, 0.002, 0.0826], ["Si", 0.7491, 0.2501, 0.0794], ["Si", 0.5027, 0.4982, 0.0805], ["Si", 0.7515, 0.7464, 0.083], ["Si", 0.1249, 0.3754, 0.0375], ["Si", 0.3764, 0.1274, 0.0416], ["Si", 0.1275, 0.8751, 0.0392], ["Si", 0.3707, 0.6206, 0.0412], ["Si", 0.627, 0.3766, 0.0365], ["Si", 0.8701, 0.1253, 0.0356], ["Si", 0.6202, 0.8682, 0.044], ["Si", 0.8808, 0.6216, 0.0438], ["Si", 0.9776, 0.2772, 0.9963], ["Si", 0.2762, 0.9826, 0.0012], ["Si", 0.9801, 0.7644, 0.002], ["Si", 0.2744, 0.4788, 0.9968], ["Si", 0.4808, 0.2628, 0.9979], ["Si", 0.7592, 0.9631, 0.0015], ["Si", 0.4765, 0.7673, 0.0033], ["Si", 0.7772, 0.4924, 0.9997], ["O", 0.763, 0.8886, 0.6183], ["O", 0.6167, 0.5399, 0.7373], ["O", 0.7882, 0.4406, 0.5129], ["O", 0.4192, 0.0126, 0.7824], ["O", 0.1272, 0.2965, 0.6833], ["O", 0.2292, 0.2338, 0.8021], ["Mg", 0.4492, 0.8, 0.6769], ["Zn", 0.1241, 0.4298, 0.7183], ["Mg", 0.8799, 0.4578, 0.7504], ["Mg", 0.7313, 0.651, 0.7056], ["O", 0.9661, 0.446, 0.4422], ["O", 0.267, 0.9736, 0.6051], ["O", 0.9353, 0.1257, 0.807], ["Mg", 0.9985, 0.265, 0.4453], ["Mg", 0.4046, 0.0721, 0.9259], ["O", 0.5936, 0.7002, 0.6718], ["Mg", 0.3791, 0.7875, 0.8804], ["O", 0.6642, 0.6484, 0.5322], ["Zn", 0.3189, 0.8041, 0.5868], ["Mg", 0.6242, 0.823, 0.9246], ["Mg", 0.1056, 0.5715, 0.5789], ["Zn", 0.4699, 0.3526, 0.4848], ["Zn", 0.3435, 0.3167, 0.7693], ["O", 0.3907, 0.7536, 0.7327], ["Zn", 0.4376, 0.5731, 0.7328], ["O", 0.8588, 0.122, 0.538], ["O", 0.4891, 0.9323, 0.8958], ["Mg", 0.0029, 0.6532, 0.6745], ["O", 0.8249, 0.7889, 0.7222], ["O", 0.7418, 0.7159, 0.8891], ["O", 0.5907, 0.4988, 0.8279], ["O", 0.1594, 0.9946, 0.5179], ["Zn", 0.0319, 0.0563, 0.8546], ["Mg", 0.0202, 0.97, 0.7804], ["O", 0.6183, 0.3465, 0.6681], ["Mg", 0.3997, 0.0545, 0.724], ["Mg", 0.8374, 0.1497, 0.7555], ["O", 0.3466, 0.7444, 0.8227], ["O", 0.6263, 0.1036, 0.6009], ["Zn", 0.7694, 0.7905, 0.5124], ["O", 0.6203, 0.1867, 0.831], ["O", 0.8722, 0.5325, 0.6942], ["Mg", 0.6981, 0.4887, 0.5632], ["O", 0.6245, 0.7895, 0.7967], ["Zn", 0.657, 0.737, 0.6174], ["O", 0.4616, 0.636, 0.887], ["Zn", 0.8021, 0.1648, 0.8473], ["O", 0.7529, 0.9897, 0.8685], ["O", 0.3498, 0.3527, 0.5273], ["O", 0.1185, 0.5226, 0.5201], ["O", 0.2466, 0.0398, 0.9567], ["Zn", 0.5133, 0.2229, 0.5538], ["Mg", 0.1813, 0.305, 0.6281], ["Mg", 0.6606, 0.6143, 0.7903], ["Zn", 0.694, 0.5571, 0.4798], ["O", 0.6211, 0.1163, 0.4226], ["Zn", 0.9605, 0.4651, 0.501], ["O", 0.4532, 0.2374, 0.7317], ["O", 0.2494, 0.4724, 0.8565], ["O", 0.798, 0.2144, 0.907], ["Mg", 0.1734, 0.7831, 0.8321], ["Mg", 0.2265, 0.6725, 0.5086], ["O", 0.1222, 0.2129, 0.5822], ["O", 0.0097, 0.0763, 0.4462], ["O", 0.0342, 0.2482, 0.9524], ["O", 0.0191, 0.8317, 0.6549], ["O", 0.646, 0.9271, 0.5253], ["O", 0.9729, 0.0612, 0.7273], ["O", 0.2609, 0.5384, 0.9519], ["O", 0.0703, 0.6466, 0.8148], ["O", 0.3837, 0.3755, 0.9863], ["Mg", 0.8526, 0.4852, 0.6354], ["Zn", 0.4345, 0.3143, 0.6764], ["O", 0.0748, 0.8249, 0.7443], ["O", 0.3418, 0.4925, 0.7762], ["Mg", 0.8744, 0.6349, 0.924], ["O", 0.0746, 0.2332, 0.8714], ["O", 0.709, 0.9658, 0.955], ["O", 0.12, 0.6181, 0.4205], ["O", 0.3578, 0.2484, 0.6282], ["Zn", 0.584, 0.0396, 0.8631], ["Zn", 0.7015, 0.3649, 0.8174], ["O", 0.3672, 0.7837, 0.5252], ["Zn", 0.6358, 0.3588, 0.7251], ["O", 0.984, 0.5209, 0.895], ["O", 0.8779, 0.8835, 0.4244], ["Mg", 0.1852, 0.8945, 0.6509], ["Mg", 0.7755, 0.258, 0.5035], ["O", 0.5763, 0.4358, 0.9184], ["Mg", 0.8321, 0.0402, 0.9193], ["O", 0.5424, 0.4994, 0.4558], ["Mg", 0.952, 0.8965, 0.7038], ["O", 0.2299, 0.4741, 0.6083], ["Zn", 0.9338, 0.5354, 0.8381], ["O", 0.1989, 0.7567, 0.8912], ["O", 0.7023, 0.5654, 0.6161], ["Mg", 0.1644, 0.5727, 0.9016], ["Zn", 0.9487, 0.7208, 0.7746], ["Zn", 0.7768, 0.9938, 0.5668], ["O", 0.1878, 0.2643, 0.4507], ["O", 0.1627, 0.7335, 0.5628], ["O", 0.7514, 0.7149, 0.4574], ["Zn", 0.5309, 0.7545, 0.5352], ["O", 0.299, 0.7546, 0.6473], ["O", 0.4892, 0.9835, 0.6751], ["Zn", 0.1767, 0.5125, 0.8013], ["Mg", 0.2908, 0.0737, 0.8228], ["Zn", 0.2712, 0.5805, 0.654], ["O", 0.24, 0.7758, 0.4581], ["O", 0.3817, 0.8792, 0.9897], ["O", 0.8702, 0.3792, 0.9857], ["Zn", 0.071, 0.8654, 0.5426], ["Zn", 0.6493, 0.2871, 0.9238], ["O", 0.3095, 0.1404, 0.8807], ["O", 0.3843, 0.3679, 0.4252], ["O", 0.8821, 0.8675, 0.8016], ["Zn", 0.2174, 0.738, 0.7317], ["Mg", 0.4068, 0.5603, 0.8355], ["Zn", 0.1835, 0.3468, 0.508], ["Mg", 0.4501, 0.8281, 0.7851], ["O", 0.4491, 0.9821, 0.4537], ["Zn", 0.5708, 0.1147, 0.7802], ["O", 0.0485, 0.4091, 0.77], ["Mg", 0.7396, 0.8826, 0.7634], ["O", 0.9, 0.8409, 0.5499], ["O", 0.756, 0.5753, 0.961], ["Zn", 0.7676, 0.8259, 0.8435], ["O", 0.5577, 0.374, 0.5809], ["O", 0.5272, 0.7131, 0.9613], ["O", 0.5173, 0.191, 0.9559], ["O", 0.6955, 0.0471, 0.7486], ["O", 0.8369, 0.5847, 0.7898], ["Zn", 0.6301, 0.5665, 0.8831], ["Mg", 0.6713, 0.2746, 0.617], ["Mg", 0.3614, 0.0734, 0.6421], ["O", 0.1479, 0.9617, 0.8228], ["Mg", 0.0346, 0.2796, 0.8131], ["O", 0.8703, 0.3577, 0.84], ["Zn", 0.5596, 0.0556, 0.4936], ["O", 0.417, 0.0789, 0.5409], ["Zn", 0.9178, 0.7833, 0.6076], ["Mg", 0.375, 0.391, 0.585], ["O", 0.972, 0.6086, 0.6167], ["Zn", 0.1113, 0.1363, 0.7033], ["Mg", 0.1379, 0.1381, 0.9214], ["O", 0.8323, 0.3418, 0.5999], ["Zn", 0.6382, 0.9816, 0.6462], ["O", 0.5085, 0.8145, 0.5946], ["Zn", 0.2515, 0.298, 0.8616], ["Zn", 0.5219, 0.9745, 0.5721], ["O", 0.4084, 0.4938, 0.6792], ["Zn", 0.0892, 0.8505, 0.9215], ["O", 0.2482, 0.0329, 0.6896], ["O", 0.595, 0.2303, 0.501], ["Zn", 0.3111, 0.9185, 0.4882], ["O", 0.8111, 0.2476, 0.4465], ["O", 0.7667, 0.3169, 0.76], ["O", 0.0117, 0.2811, 0.5067], ["O", 0.0098, 0.0007, 0.9098], ["Mg", 0.9438, 0.3336, 0.9005], ["Mg", 0.2416, 0.0897, 0.5615], ["O", 0.009, 0.7245, 0.9551], ["Mg", 0.5729, 0.5232, 0.6555], ["Zn", 0.954, 0.2489, 0.5708], ["Mg", 0.4525, 0.551, 0.9382], ["Mg", 0.0125, 0.095, 0.5046], ["O", 0.1531, 0.5937, 0.7007], ["O", 0.8777, 0.872, 0.9963]]}, "definitions": "The barrier for holes is the channel's valence edge less the insulator's, and that for electrons is the insulator's conduction edge less the channel's. By our own rule, the glass's valence edge passes over one filled level for every 20 anions, which in oxides usually puts it 0.2 to 0.7 eV under the highest, and with nitrogen can put it further. Its conduction edge passes over up to as many empty levels that are spread over fewer than ten atoms.", "run_times": ["r²SCAN and HSE06 on the channel's crystal in our DFT code (8 atoms): 26 s on 16 vCPUs (Intel Xeon).", "melt, quench and vibrations of the glass with PET-MAD, 6 runs (136 atoms): 1,378 to 4,436 s each on 4 vCPUs (AMD EPYC, Intel Xeon).", "r²SCAN relaxation of the glass in our DFT code, 6 runs (136 atoms): 295 to 636 s each on 16 vCPUs (AMD EPYC, Intel Xeon).", "levels of the glass in our DFT code, once with HSE06 and twice with dielectric-dependent PBE0, 6 runs (136 atoms): 418 to 1,185 s each on 16 vCPUs (AMD EPYC, Intel Xeon).", "melt and quench of the insulator on the channel with PET-MAD, 10 runs (256 atoms): 845 to 4,415 s each on 16 vCPUs (AMD EPYC, Intel Xeon).", "r²SCAN relaxation of the stack in our DFT code, 10 runs (256 atoms): 125 to 517 s each on 16 vCPUs (AMD EPYC, Intel Xeon)."]}